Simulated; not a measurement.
{"formula": "SrLa3Ni2O8", "space_group": "Amm2", "property": "relaxed structure and formation energy", "method": {"name": "r²SCAN+U (U = 2.4 eV on Ni)", "program": "dft", "known_error": "On oxides and halides with a U in our tests, it missed measured formation enthalpies by 0.03 eV per atom and volumes by 1% on average. Its competing phases and elements may have used any of our builds. Put on one zero, their energies agreed within 0.13 meV per atom in nine of ten, but about one magnetic run in fifty ended in another state."}, "notes": ["A learned potential took the relaxation's first steps, and DFT finished it. No distortion of lower symmetry was looked for, except any that an order of spins or orbitals brings, so the crystal may be unstable against one.", "The hull is built from a list of measured and predicted phases of these elements, in the same method. Most of those were relaxed by a learned potential and then loosely by DFT, which in a few left the potential's cell as it was.", "The energies of the metals with a U, and of O₂, F₂ and Cl₂, each have a shift that is fitted to measured formation enthalpies.", "A label such as La1 counts that element's sites, in the structure's order.", "The formation energy is relative to fcc Sr (ferromagnetic in r²SCAN, unlike the real metal; the moments lower that metal by about 8 meV per Sr atom), double hcp La, Ni's fitted energy and O₂'s fitted energy.", "Our list of phases has no other structure of this formula, so none was compared.", "The relaxed crystal is itself among the listed phases, one from the Materials Project.", "In our tests on oxides of divalent Mn or Ni, the gap in r²SCAN with a U was mostly too narrow, by up to 1.8 eV.", "r²SCAN+U can choose the wrong magnetic order, or give one to a crystal that really has none."], "caution": "Some of these results are doubtful; see the notes after them.", "values": {"formation_energy_eV_per_atom": -2.872, "energy_above_hull_meV_per_atom": 0, "band_gap_eV": 0.58, "gap_is_direct": false, "least_direct_gap_eV": 0.64, "density_g_per_cm3": 6.73, "volume_Å3_per_atom": 13.22, "magnetic_order": "ferromagnetic", "kind_of_order_is_decided_in_this_method": false, "net_moment_μB_per_formula_unit": 3.0, "dimensions_of_bonding": 3, "is_polar": true, "nearest_neighbours_Å": {"Ni–O": 1.87, "La–O": 2.33, "Sr–O": 2.47}, "neighbours": {"Sr": "9 O at 2.47 to 2.74 Å", "La1, La2 and La3": "9 O at 2.33 to 2.75 Å", "Ni1": "6 O (4 at 1.95, 1 at 2.12 and 1 at 2.16 Å) [NiO₆ octahedron, uneven bonds]", "Ni2": "6 O (4 at 1.87, 1 at 2.15 and 1 at 2.33 Å) [NiO₆ octahedron, uneven bonds, angles 87 to 93°]", "O1 and O4": "1 Ni at 2.15 to 2.16 Å, 3 La (1 at 2.35 to 2.40 and 2 at 2.74 Å) and 2 Sr at 2.73 to 2.74 Å", "O2": "1 Ni at 2.12 Å, 1 Sr at 2.47 Å and 4 La at 2.72 Å", "O3": "1 Ni at 2.33 Å and 5 La (1 at 2.33, 2 at 2.74 and 2 at 2.75 Å)", "O5": "2 Ni at 1.87 and 1.95 Å (175° apart), 3 La (1 at 2.57, 1 at 2.58 and 1 at 2.60 Å) and 1 Sr at 2.66 Å"}, "shortest_distances_of_other_pairs_Å": {"La–Ni": 3.18, "Sr–Ni": 3.21, "La–La": 3.53, "Sr–La": 3.54, "Ni–Ni": 3.82}, "lowest_mixture_of_other_formulas": [{"formula": "SrLaNiO4", "space_group": "Cmmm", "share_of_atoms": 0.5, "formation_energy_eV_per_atom": -2.673, "structure_is_from": "our own calculations"}, {"formula": "La2O3", "space_group": "P-3m1", "share_of_atoms": 0.357, "formation_energy_eV_per_atom": -3.771, "structure_is_from": "the Materials Project"}, {"formula": "NiO", "space_group": "Fm-3m", "share_of_atoms": 0.143, "formation_energy_eV_per_atom": -1.234, "structure_is_from": "the Materials Project"}], "energy_above_that_mixture_meV_per_atom": -12}, "structure": {"cell": {"a": 5.407, "b": 5.395, "c": 12.693}, "sites": [["Sr", "2a", 0, 0, 0], ["La", "2a", 0, 0, 0.2788], ["La", "2b", 0.5, 0, 0.5038], ["La", "2b", 0.5, 0, 0.7817], ["Ni", "2a", 0, 0, 0.6381], ["Ni", "2b", 0.5, 0, 0.1363], ["O", "2a", 0, 0, 0.4677], ["O", "2a", 0, 0, 0.8055], ["O", "2b", 0.5, 0, 0.3199], ["O", "2b", 0.5, 0, 0.9667], ["O", "8f", 0.2581, 0.2473, 0.1441]], "relaxed_in": "r²SCAN+U (U = 2.4 eV on Ni)", "before_relaxation": {"source": "a calculated one from the Alexandria database", "space_group": "Amm2", "cell": {"a": 5.449, "b": 5.434, "c": 12.717}, "sites": [["Sr", "2a", 0, 0, 0], ["La", "2a", 0, 0, 0.2798], ["La", "2b", 0.5, 0, 0.5043], ["La", "2b", 0.5, 0, 0.7826], ["Ni", "2a", 0, 0, 0.6392], ["Ni", "2b", 0.5, 0, 0.1374], ["O", "2a", 0, 0, 0.467], ["O", "2a", 0, 0, 0.8066], ["O", "2b", 0.5, 0, 0.3219], ["O", "2b", 0.5, 0, 0.9663], ["O", "8f", 0.2582, 0.2481, 0.1453]]}}, "notes_on_the_results": {"notes": ["Another state ties with parallel spins, which are shown by convention.", "Through its 9 O, Sr shares faces with 5 La and 4 Ni, edges with 4 La, and corners with 4 Sr, 4 La and 1 Ni. Through its 9 O, La1 shares faces with 1 Sr, 4 La and 4 Ni, edges with 2 Sr and 2 La, and corners with 8 La and 1 Ni. Through its 9 O, La2 shares faces with 4 Sr, 1 La and 4 Ni, edges with 4 La, and corners with 8 La and 1 Ni. Through its 9 O, La3 shares faces with 5 La and 4 Ni, edges with 2 Sr and 2 La, and corners with 4 Sr, 4 La and 1 Ni. Through its 6 O, Ni1 shares faces with 2 Sr and 6 La, and corners with 1 Sr, 1 La and 4 Ni (Ni–O–Ni 175°). Through its 6 O, Ni2 shares faces with 2 Sr and 6 La, and corners with 2 La and 4 Ni (Ni–O–Ni 175°).", "The magnetic order is undecided, since the lowest states are too close to rank with confidence.", "Occupations of the d shells' natural orbitals, out of 1 for each spin, with U = 2.4 eV on Ni: Ni1, majority 1.00 × 2, 0.99, 0.97, 0.93 and minority 0.99 × 3, 0.18 × 2; Ni2, majority 1.00 × 2, 0.99 × 2, 0.73 and minority 1.00, 0.99 × 2, 0.28, 0.21.", "The electrons with a U may settle in several states, and this is the lowest that a search found in this cell.", "The band gap is indirect, from the zone-boundary point k = (0, 0.5, 0.5) to a point near k = (0.5, 0.33, 0). Both edges of the gap belong to the majority spin. The least direct gap within one spin lies at the zone-boundary point k = (0, 0.5, 0.5). Here k is in the reciprocal axes of the conventional cell."]}, "run_times": {"relaxation_and_ground_state": ["The learned potential PET-OMat, first guess at the structure, which DFT may not use (14 atoms): 10 s on 4 vCPUs (Intel Xeon).", "r²SCAN+U single point, 11 runs: from 16 s (14 atoms, 72 k-points, light settings) to 54 s (28 atoms, 36 k-points, spin-polarised, light settings) on 4 vCPUs (AMD EPYC), summing to 5.9 min.", "r²SCAN+U single point, 13 runs (spin-polarised): from 18 s (28 atoms, 36 k-points, light settings) to 3.0 min (56 atoms, 72 k-points) on 16 vCPUs (AMD EPYC), summing to 9.9 min.", "r²SCAN+U search for the lowest filling of the orbitals, 2 runs (14 atoms, 3×3×3 k-mesh, spin-polarised, light settings): 16 s to 2.2 min each on 4 vCPUs (AMD EPYC).", "r²SCAN+U relaxation, 4 runs (spin-polarised): from 27 s (14 atoms, 120 k-points, 6 steps) to 3.5 min (56 atoms, 30 k-points, 5 steps) on 16 vCPUs (AMD EPYC), summing to 5.9 min.", "r²SCAN+U single point with band energies, 2 runs (14 atoms, 288 k-points, spin-polarised): 27 s (bands at 28 k-points) and 61 s (bands at 135 k-points) on 16 vCPUs (AMD EPYC).", "Together these used 5.2 vCPU-hours."]}}